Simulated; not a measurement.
{"formula": "NaSrAg2Te4", "space_group": "I4mm", "property": "orbital make-up of the electronic states", "method": {"name": "r²SCAN+rVV10, with Löwdin's projections of the states", "program": "our DFT code", "known_error": "In our tests on 61 crystals, our DFT code and VASP agreed within 0.05 eV on a centre and 1 point on a share nine times in ten, but another choice of orbitals often changes a share by 10 to 60% of itself, and typically moves a centre by 0.1 eV, or by 0.3 for an early metal's d and 0.7 for a metal's p."}, "notes": ["Our DFT code projects the states on free atoms' orbitals, made orthogonal by Löwdin's method, and our own script averages over energy, so counts and shares are approximate.", "A shell's centre is the mean energy of the middle 80% of its filled states, over all its element's atoms, and its marks are the means around their 10% and 90% points. Its count includes its share of the bonds, so a formally empty shell has one too.", "Energies are from the Fermi level, and states are counted down to −12 eV, or −17 for Te 5s and Te 5p. A shell may have gaps between its marks, so its centre is a mean and needn't be a level. Weight in a distant band can pull a mark far out, and the centre too.", "Densities of states are of both spins, and are converged to about 5%, except beside narrow peaks and in dips. Those at the Fermi level are averaged over about 0.1 eV, so beside a steep edge they take in its tail.", "The rest of the states lies in shells that aren't named, such as most elements' outer s, or in no orbital, as between the atoms. Most metals' empty p shells aren't projected on, so their neighbours' counts and shares take in part of that weight.", "The empty d shell of Sr is projected on for the shares, and not for the counts.", "The d shell of Sr is wide enough to take in part of the neighbours' states, so its weight at the Fermi level can be too high.", "These states are calculated without spin–orbit coupling, which would split Te 5p."], "values": {"filled_shells": {"Ag 4d": {"electrons_per_atom": 9.9, "centre_eV": -4.14, "lower_mark_eV": -4.9, "upper_mark_eV": -2.6}, "Te 5s": {"electrons_per_atom": 1.9, "centre_eV": -11.09, "lower_mark_eV": -12.4, "upper_mark_eV": -7.5}, "Te 5p": {"electrons_per_atom": 4.7, "centre_eV": -2.61, "lower_mark_eV": -4.9, "upper_mark_eV": -0.7}}, "states_at_the_fermi_level_per_eV_per_atom": 0.2, "mean_states_per_eV_per_atom_in_ranges_from_the_fermi_level": {"−1.5 to 0 eV": 0.59, "−0.3 to 0 eV": 0.35, "0 to 0.3 eV": 0.11, "0 to 1.5 eV": 0.096}, "shares_at_the_fermi_level_percent": {"Te 5p": 84, "Ag 4d": 8, "Te 5s": 3, "Sr 4d": 2, "the rest": 3}, "states_at_the_fermi_level_per_eV_per_atom_of_its_element": {"Ag 4d": 0.066, "Sr 4d": 0.034, "Te 5s": 0.012, "Te 5p": 0.34}}, "structure": {"cell": {"a": 4.424, "c": 22.753}, "sites": [["Na", "2a", 0, 0, 0], ["Ag", "4b", 0, 0.5, 0.1227], ["Sr", "2a", 0, 0, 0.7593], ["Te", "2a", 0, 0, 0.2091], ["Te", "2a", 0, 0, 0.544], ["Te", "4b", 0, 0.5, 0.3773]], "relaxed_in": "r²SCAN+rVV10", "starting_structure": "a calculated one, made by putting other elements into a structure from the Materials Project or the Crystallography Open Database and relaxing it with the learned potential PET-OMat"}, "ground_state": {"method": "r²SCAN+rVV10", "program": "our DFT code", "energy_above_hull_meV_per_atom": 9, "magnetic_order": "none"}, "notes_on_the_results": {"notes": ["Within 1.5 eV of the Fermi level the density of states, per eV and atom and averaged over about 0.1 eV, is highest (0.90) at −1.05 eV. Within 1.5 eV of the Fermi level it is lowest (0.089) at +0.85 eV.", "The remaining notes are on the crystal's structure and ground state.", "Spin–orbit coupling takes the ground state's density of states at the Fermi level from 0.20 to 0.16 per eV per atom."]}, "run_times": {"this_property": ["Our DFT code, r²SCAN+rVV10 single point with density of states, 2 runs (8 atoms, 8×8×8 k-mesh, 15×15×15 k-mesh for the density of states): 35 to 68 s each on 16 vCPUs.", "Of these, the runs added for the analysis of the shells (methods run: r²SCAN+rVV10) used 9.3 vCPU-minutes.", "Of these, the runs added for the analysis of the Fermi level (methods run: r²SCAN+rVV10) used 18 vCPU-minutes.", "A calculation may also rest on runs that weren't added for it."]}}